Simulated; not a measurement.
{"formula": "Sr2TiPt4Ge3", "space_group": "P-4m2", "property": "electric field gradients and quadrupole couplings", "method": {"name": "r²SCAN", "program": "dft", "known_error": "These runs use the DFT code's usual PAW data, as the ground state did."}, "notes": ["The gradients are for atoms at rest. Vzz is the tensor's principal value of largest size. A coupling is the size of eQVzz/h, for the isotope's tabulated quadrupole moment Q (Stone, IAEA, INDC(NDS)-0833, 2021). A site's number counts its element's sites in the structure's order.", "Spin–orbit coupling is left out, which can move the gradients at and beside Pt. In our tests it moved some heavy elements' by next to nothing, and Bi's in Bi₂Se₃ by over half.", "The gradients are those of the magnetic state, whose order, uneven filling of the orbitals or slight distortion can give a site a gradient or an asymmetry that the structure's symmetry forbids. Where it makes a site's atoms differ, the largest is given. An NQR line leaves out the hyperfine field of that order, which would split it.", "The remaining notes are on the crystal's structure and ground state.", "r²SCAN can give a metal moments that are too large, or that the real one lacks, and can choose the wrong order."], "caution": "Some of these results are doubtful; see the notes after them.", "structure": {"cell": {"a": 4.352, "c": 10.422}, "sites": [["Sr", "2g", 0, 0.5, 0.2551], ["Ti", "1a", 0, 0, 0], ["Pt", "1c", 0.5, 0.5, 0.5], ["Pt", "1d", 0, 0, 0.5], ["Pt", "2g", 0, 0.5, 0.8666], ["Ge", "1b", 0.5, 0.5, 0], ["Ge", "2g", 0, 0.5, 0.6272]], "relaxed_in": "r²SCAN", "starting_structure": "a calculated one from the Alexandria database"}, "values": {"sites": {"Sr": {"Vzz_1e21_V_per_m2": 2.64, "asymmetry": 0.38, "isotope": "87Sr", "quadrupole_coupling_size_MHz": 19.4, "highest_NQR_line_MHz": 3.2}, "Ti": {"Vzz_1e21_V_per_m2": 0.92, "asymmetry": 0.0, "isotope": "49Ti", "quadrupole_coupling_size_MHz": 5.48, "highest_NQR_line_MHz": 1.17}, "Pt1": {"Vzz_1e21_V_per_m2": 10.7, "asymmetry": 0.0, "Vzz_axis": "along c"}, "Pt2": {"Vzz_1e21_V_per_m2": 6.13, "asymmetry": 0.0, "Vzz_axis": "along c"}, "Pt3": {"Vzz_1e21_V_per_m2": 25.5, "asymmetry": 0.73, "Vzz_axis": "at right angles to c"}, "Ge1": {"Vzz_1e21_V_per_m2": 0.78, "asymmetry": 0.0, "isotope": "73Ge", "quadrupole_coupling_size_MHz": 3.7, "highest_NQR_line_MHz": 0.617}, "Ge2": {"Vzz_1e21_V_per_m2": -2.72, "asymmetry": 0.09, "isotope": "73Ge", "quadrupole_coupling_size_MHz": 12.9, "highest_NQR_line_MHz": 2.14}}}, "ground_state": {"method": "r²SCAN", "program": "dft", "energy_above_hull_meV_per_atom": 90, "magnetic_order": "antiferromagnetic", "kind_of_order_is_decided_in_this_method": false}, "notes_on_the_results": {"notes": ["By Löwdin's projections in the DFT code, Pt1's d orbitals hold 9.02 electrons, and dxy + dx²−y² − (dxz + dyz)/2 − dz² is −0.06, with z along the axis of Vzz; Pt2's d orbitals hold 9.03 electrons, and dxy + dx²−y² − (dxz + dyz)/2 − dz² is −0.05, with z along the axis of Vzz; Pt3's d orbitals hold 8.96 electrons, and dxy + dx²−y² − (dxz + dyz)/2 − dz² is +0.02, with z along the axis of Vzz. These counts move charge from anions to cations, so they compare only between sites with like neighbours, and to about 0.03 electron. A positive imbalance makes Vzz more positive, but uneven p orbitals, which aren't counted, often outweigh it.", "The gradient at Pt1, Pt2 and Pt3 is what is left of large parts that cancel.", "At Sr, Ti, Ge1 and Ge2, a coarser mesh of k-points may change the gradient by up to a quarter, or by 0.04 × 10²¹ V/m² where it is small.", "We haven't compared a gradient at Pt1, Pt2 and Pt3 with measurement, so the known error doesn't cover it.", "The remaining notes are on the crystal's structure and ground state.", "The magnetic order is undecided, since the lowest states are too close to rank with confidence."]}, "run_times": {"this_property": ["r²SCAN single point with electric field gradients (20 atoms, 484 k-points, spin-polarised): 99 s on 16 vCPUs (AMD EPYC).", "r²SCAN single point with electric field gradients on a coarser k-mesh as a check (20 atoms, 256 k-points, spin-polarised): 6.6 min on 4 vCPUs (Intel Xeon).", "r²SCAN single point (20 atoms, 256 k-points, spin-polarised): 84 s on 16 vCPUs (Intel Xeon).", "Together these used 75 vCPU-minutes."]}}